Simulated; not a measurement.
{"formula": "Ag(NH3)Br", "space_group": "P2_1/m", "property": "band gap", "method": {"name": "HSE06, without phonons or spin–orbit coupling, but for the values that name the coupling", "program": "dft", "known_error": "In our tests on 80 compounds of Cu or Ag, HSE06 missed the measured gap by 0.35 eV on average, and was usually too narrow."}, "notes": ["HSE06's band edges were sought on its k-mesh, at points where the ground state's bands lie at or near their edges, and where its own levels pointed to a narrower gap. So a place that symmetry doesn't fix is usually taken from those bands, and is only rough.", "Coordinates of k are in the reciprocal axes of the conventional cell."], "structure": {"cell": {"a": 4.172, "b": 5.734, "c": 6.741, "beta": 96.37}, "sites": [["Ag", "2e", 0.1591, 0.25, 0.0269], ["N", "2e", 0.9575, 0.25, 0.3127], ["H", "2e", 0.1343, 0.25, 0.4298], ["H", "4f", 0.1835, 0.607, 0.674], ["Br", "2e", 0.5394, 0.25, 0.7561]], "relaxed_in": "r²SCAN+rVV10", "starting_structure": "a measured one from the Crystallography Open Database"}, "values": {"band_gap_eV": 3.57, "gap_type": "indirect", "valence_top_at": "near k = (0.11, 0.39, −0.26)", "conduction_bottom_at": "Γ", "least_direct_gap_eV": 3.78, "least_direct_gap_at": "Γ", "band_gap_with_spin_orbit_eV": 3.56}, "ground_state": {"method": "r²SCAN+rVV10", "program": "dft", "energy_above_hull_meV_per_atom": 64, "band_gap_eV": 2.67, "magnetic_order": "none"}, "notes_on_the_results": {"notes": ["The gap with spin–orbit coupling is HSE06's, less the 0.01 eV that the coupling takes from the gap in r²SCAN on this structure."]}, "run_times": {"this_property": ["HSE06 single point with band energies (12 atoms, 72 k-points, bands at 5 k-points): 19 s on 16 vCPUs (AMD EPYC).", "r²SCAN single point, 2 runs (12 atoms): 8 s (60 k-points) and 14 s (270 k-points) on 4 vCPUs (AMD EPYC).", "r²SCAN single point with band energies (12 atoms, 60 k-points, bands at 128 k-points): 7 s on 16 vCPUs (AMD EPYC).", "r²SCAN single point with band energies, 2 runs (12 atoms, 60 k-points): 7 s (bands at 15 k-points) and 8 s (bands at 20 k-points) on 4 vCPUs (AMD EPYC).", "r²SCAN+SOC single point with band energies (12 atoms, 60 k-points, with a search for the band edges over many further k-points): 9 s on 16 vCPUs (AMD EPYC).", "Together these used 12 vCPU-minutes.", "Of these, the runs added for a study of the band edges with spin–orbit coupling (methods run: r²SCAN, r²SCAN+SOC) used 6.7 vCPU-minutes.", "A calculation may also rest on runs that weren't added for it."]}}